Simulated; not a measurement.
{"formula": "Ba3NF3", "space_group": "P2_1/m", "property": "lattice thermal conductivity", "of": {"temperature_K": 300}, "method": {"name": "the phonons' Boltzmann equation with three-phonon, four-phonon and isotope scattering, and wave-like tunnelling between branches, on forces from r²SCAN", "program": "The DFT code, phono3py 4.13 and FourPhonon 1.3, with our own scripts for the force constants", "known_error": "In our tests near 300 K, some in PBEsol, crystals that were too anharmonic for this method or had imaginary modes came out at 0.3 to 4 times the measured value."}, "notes": ["The crystal is taken as perfectly ordered, and any mixing of its elements on one kind of site, as in a solid solution, would usually lower the conductivity, and greatly if their masses differ widely.", "An element's sites are numbered in the order in which the structure lists them.", "Wavevectors q are in the reciprocal axes of the conventional cell.", "The remaining notes are on the crystal's structure and ground state.", "The gap in r²SCAN is typically 20 to 30% too narrow, by our tests."], "caution": "Some of these results are doubtful; see the notes after them.", "values": {"conductivity_W_per_m_K": null}, "structure": {"cell": {"a": 7.602, "b": 4.052, "c": 10.602, "beta": 102.14}, "sites": [["Ba", "2e", 0.0831, 0.25, 0.3677], ["Ba", "2e", 0.2247, 0.25, 0.9244], ["Ba", "2e", 0.5933, 0.25, 0.3453], ["N", "2e", 0.1675, 0.25, 0.657], ["F", "2e", 0.0103, 0.25, 0.108], ["F", "2e", 0.5544, 0.25, 0.0977], ["F", "2e", 0.6478, 0.25, 0.6053]], "relaxed_in": "r²SCAN", "starting_structure": "a calculated one from the Alexandria database"}, "ground_state": {"method": "r²SCAN", "program": "dft", "energy_above_hull_meV_per_atom": 41, "magnetic_order": "none"}, "notes_on_the_results": {"notes": ["The conductivity isn't settled, since at 300 K the calculated widths of its phonons are on average 8.0% of their frequencies, and we trust this perturbation theory only up to 8%. The fitted force constants give no imaginary phonon.", "The solution itself came to 1.20 W/(m K), as a mean over directions. That and the figures below may be far off, and count as no values. In our tests, crystals that were too anharmonic mostly came out at 0.4 to 0.9 times their measured conductivities, but CuI at 4 times. The force constants were fitted to the forces in 100 randomly displaced supercells, with Born charges found by perturbation theory with r²SCAN.", "By direction, the solution came to 0.97 W/(m K) along a, 1.68 along b and 0.94 along c.", "The heat capacity is 1.71 MJ/(m³ K). In displacements as large as classical thermal motion's, the cubic forces are 22% of the harmonic ones. The strongest bonds set that figure, which says little of a loosely held atom. Over all the modes, most of which carry little heat, the phonons' widths are on average 8.0% of their frequencies. Four-phonon collisions make 16% of the scattering of those that carry the heat.", "Half of the heat is carried by phonons below 42 cm⁻¹, and nine tenths below 242, in a spectrum that reaches 423. Half is carried by free paths of over 5.7 nm, in modes that hold 1.8% of the heat capacity. Half is carried by phonons that are faster than 1.8 km/s, and half by those that live longer than 3.4 ps. These medians follow whichever modes still carry the heat, so more scattering can raise them.", "By frequency, in steps of 50 cm⁻¹ from zero, the shares of the heat are 57, 24, 5, 2, 2, 3 and 3%, with 3% above 350. By branch, counted from the lowest at each wavevector, the first 6 carry 16, 23, 16, 6, 3 and 2%, and the other 36 together 33%.", "These are the 8 modes with the largest shares of the heat on this mesh of 525 wavevectors, each with its number of equivalent wavevectors, its frequency, speed and lifetime, and their joint share: branch 2 at q = (1/7, 1/15, 0), ×4, 18 cm⁻¹, 2.1 km/s, 49 ps, 3.7%; branch 2 at q = (0, 0, 1/5), ×2, 13 cm⁻¹, 2.0 km/s, 69 ps, 3.1%; branch 2 at q = (1/7, 1/15, −1/5), ×4, 21 cm⁻¹, 2.1 km/s, 35 ps, 2.8%; branch 3 at q = (1/7, 0, 0), ×2, 23 cm⁻¹, 3.6 km/s, 16 ps, 2.2%; branch 3 at q = (0, 1/15, 0), ×2, 22 cm⁻¹, 4.0 km/s, 14 ps, 2.1%; branch 3 at q = (0, 1/15, 1/5), ×4, 32 cm⁻¹, 3.7 km/s, 8.3 ps, 2.1%; branch 1 at q = (0, 0, 1/5), ×2, 11 cm⁻¹, 1.8 km/s, 52 ps, 1.9%; branch 1 at q = (0, 1/15, 0), ×2, 11 cm⁻¹, 2.0 km/s, 45 ps, 1.6%. The modes nearest Γ also stand for the longer waves that the mesh misses, so their shares, and those of the lowest frequencies, depend on the mesh. The four-phonon rates are sampled at random, so the lifetime and share of a mode that is scattered mostly that way can be far off.", "It would be 16% higher without four-phonon scattering, the same with one isotope of each element, and the same by relaxation times, which treat every collision as resisting the flow. Tunnelling between modes gives 28% of it, or 0.33 W/(m K), which is left out of the shares of the heat above. Our own correction for the longest sound waves, which phono3py's mesh samples poorly, gives 9% of the conductivity. In grains of 100 nm, whose walls scatter every phonon, it is 1.05 W/(m K), or 88% as much. That includes 0.33 W/(m K) of tunnelling, which was calculated again with the walls' scattering added to the modes' widths. Of the heat in those grains, tunnelling aside, half is carried below 51 cm⁻¹ and nine tenths below 272, and the lowest three branches carry 47%. With tunnelling, the conductivity within such a grain is 0.84 W/(m K) along a, 1.53 along b and 0.79 along c. Tunnelling isn't calculated again for the mean values without four-phonon scattering and with one isotope of each element, but is held at 0.33 W/(m K).", "By the fitted force constants, the lowest optical mode at Γ is 38 cm⁻¹, with 85% of its kinetic energy on Ba (36% on Ba2 and 28% on Ba1) and 14% on F; and the lowest mode of the waves that double the cell, at q = (0, 0, 1/2), is 25 cm⁻¹, moving the atoms mostly along a, with 81% of its kinetic energy on Ba (59% on Ba2 and 14% on Ba1) and 19% on F. Under 40 cm⁻¹ the fit can be off by tens of cm⁻¹, and can hide a weak instability. A mode can be low because its atoms are heavy, so these shares needn't show which atom is held most loosely.", "At 300 K its phonons are strongly damped. Heat then also shifts their frequencies, which is left out, and can change the value by a third or more.", "A separate calculation of its harmonic spectrum, by frozen waves, found no imaginary mode at its own wavevectors."]}, "run_times": {"this_property": ["Drawing of randomly displaced supercells: 2 s on 4 vCPUs (AMD EPYC).", "r²SCAN single point, 104 runs: from 6 s (42 atoms, 2×2×2 k-mesh) to 39 s (70 atoms, 18 k-points) on 16 vCPUs, summing to 25 min.", "r²SCAN DFPT permittivity and Born charges with their ground state (14 atoms, 48 k-points, further k-points of its own for the field's response): 20 s on 16 vCPUs (AMD EPYC).", "phono3py and FourPhonon, phonon Boltzmann transport with three-phonon scattering and randomly sampled four-phonon processes, after a fit of force constants to given forces (14 atoms, 525 three-phonon q-points): 5.5 min on 16 vCPUs (AMD EPYC).", "Together these used 8.3 vCPU-hours."]}}